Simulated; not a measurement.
{"formula": "Co2PdPt9", "space_group": "P4/mmm", "property": "Bader charges", "method": {"name": "r²SCAN, with Bader's analysis of the density", "program": "our DFT code", "known_error": "In our tests on over 100 crystals, our DFT code's and VASP's mean charges of an element differed by 0.01 e in the median, and by about 0.3 e at most, in perchlorates, where our DFT code's match a calculation with all the electrons."}, "notes": ["Sites are numbered by element in the order of the structure's list, and are given only where an element's atoms differ by 0.05 e or more.", "A Bader charge is not an oxidation state: in a salt it's usually smaller, and in an alloy it also counts how the atoms share the space.", "Our own script averages the atoms' charges, and gives any maximum of the density on a bond between two like atoms of a non-metal or metalloid to those atoms.", "Electrons between the atoms, as in an electride, count as an atom's unless the density has a maximum there.", "The values leave out spin–orbit coupling.", "The remaining notes are on the crystal's structure and ground state.", "r²SCAN can give a metal moments that are too large, or that the real one lacks, and can choose the wrong order."], "structure": {"cell": {"a": 3.888, "c": 11.68}, "sites": [["Co", "2g", 0, 0, 0.3334], ["Pd", "1a", 0, 0, 0], ["Pt", "1c", 0.5, 0.5, 0], ["Pt", "2e", 0, 0.5, 0.5], ["Pt", "2h", 0.5, 0.5, 0.3364], ["Pt", "4i", 0, 0.5, 0.1728]], "relaxed_in": "r²SCAN", "starting_structure": "a calculated one from the Alexandria database"}, "values": {"mean_charges_e": {"Co": 0.79, "Pd": 0.16, "Pt": -0.19}, "charges_of_unlike_sites_e": {"Pt1": -0.11, "Pt2": -0.25, "Pt3": -0.23, "Pt4": -0.17}, "mean_basin_volumes_Å3": {"Co": 9.7, "Pd": 13.6, "Pt": 16.0}}, "ground_state": {"method": "r²SCAN", "program": "our DFT code", "energy_above_hull_meV_per_atom": 0, "magnetic_order": "ferromagnetic"}, "run_times": {"this_property": ["Our DFT code, r²SCAN single point with Bader charges (12 atoms, 486 k-points, spin-polarised): 47 s on 16 vCPUs (AMD EPYC)."]}}